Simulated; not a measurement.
{"formula": "V2W3", "space_group": "P-1", "property": "relaxed structure and formation energy", "method": {"name": "r²SCAN", "program": "our DFT code", "known_error": "On alloys and other crystals with few anions or none in our tests, it missed measured formation enthalpies by 0.05 eV per atom and volumes by 1.5% on average. Its competing phases and elements may have used one too. Put on one zero, their energies agreed within 0.13 meV per atom in nine of ten, but about one magnetic run in fifty ended in another state."}, "notes": ["A learned potential took the relaxation's first steps, and DFT finished it. No distortion of lower symmetry was looked for, except any that an order of spins or orbitals brings, so the crystal may be unstable against one.", "The values with spin–orbit coupling rest on a further run, with no atom moved. All the others leave it out. In our tests on six compounds, our DFT code and VASP differed by 0.01 eV per atom on average in the coupling's effect on the formation energy.", "The hull is built from a list of measured and predicted phases of these elements, in the same method. Most of those were relaxed by a learned potential and then loosely by DFT, which in a few left the potential's cell as it was.", "In our tests the cohesive energies of 22 transition metals missed by 0.4 eV per atom on average, and a compound carries its elements' errors in proportion.", "The states at the Fermi level are averaged over about 0.1 eV.", "A label such as V1 counts that element's sites, in the structure's order.", "The formation energy is relative to bcc V and bcc W.", "Our list of phases has no other structure of this formula, so none was compared."], "structure": {"cell": {"a": 5.12, "b": 5.127, "c": 6.74, "alpha": 69.81, "beta": 78.31, "gamma": 63.36}, "sites": [["V", "2i", 0.0492, 0.252, 0.3978], ["V", "2i", 0.2483, 0.2508, 0.001], ["W", "2i", 0.1482, 0.75, 0.2015], ["W", "2i", 0.3486, 0.7492, 0.8006], ["W", "2i", 0.4494, 0.2477, 0.603]], "relaxed_in": "r²SCAN", "before_relaxation": {"source": "a calculated one from the Alexandria database", "space_group": "P-1", "cell": {"a": 5.153, "b": 5.155, "c": 6.78, "alpha": 69.85, "beta": 78.4, "gamma": 63.37}, "sites": [["V", "2i", 0.0493, 0.2517, 0.398], ["V", "2i", 0.2483, 0.2505, 0.0013], ["W", "2i", 0.1478, 0.75, 0.2015], ["W", "2i", 0.3487, 0.7488, 0.8007], ["W", "2i", 0.4491, 0.2477, 0.6029]]}}, "values": {"formation_energy_eV_per_atom": -0.088, "energy_above_hull_meV_per_atom": 5, "cohesive_energy_eV_per_atom": 6.74, "band_gap_eV": 0.0, "states_at_fermi_level_per_eV_per_atom": 0.56, "unenhanced_sommerfeld_coefficient_mJ_per_K2_per_mol_of_atoms": 1.33, "density_g_per_cm3": 14.64, "volume_Å3_per_atom": 14.82, "magnetic_order": "none", "formation_energy_with_spin_orbit_eV_per_atom": -0.075, "band_gap_with_spin_orbit_eV": 0.0, "states_at_fermi_level_with_spin_orbit_per_eV_per_atom": 0.57, "dimensions_of_bonding": 3, "is_polar": false, "nearest_neighbours_Å": {"V–V": 2.66, "V–W": 2.66, "W–W": 2.67}, "neighbours": {"V1": "10 W (6 at 2.66 to 2.69 and 4 at 3.09 to 3.11 Å) and 4 V (2 at 2.66 to 2.69 and 2 at 3.08 to 3.10 Å)", "V2": "4 V (3 at 2.66 to 2.71 and 1 at 3.08 Å) and 10 W (5 at 2.67 to 2.68 and 5 at 3.08 to 3.11 Å)", "W1": "7 V (4 at 2.66 to 2.68 and 3 at 3.09 to 3.11 Å) and 7 W (4 at 2.67 to 2.70 and 3 at 3.07 to 3.11 Å)", "W2": "7 V (3 at 2.66 to 2.68 and 4 at 3.08 to 3.11 Å) and 7 W (5 at 2.67 to 2.70 and 2 at 3.09 Å)", "W3": "8 W (4 at 2.67 to 2.71 and 4 at 3.07 to 3.11 Å) and 6 V (4 at 2.67 to 2.69 and 2 at 3.08 to 3.11 Å)"}, "lowest_mixture_of_other_formulas": [{"formula": "V4W5", "space_group": "C2/m", "share_of_atoms": 0.6, "formation_energy_eV_per_atom": -0.09, "structure_is_from": "OQMD"}, {"formula": "VW2", "space_group": "I4/mmm", "share_of_atoms": 0.4, "formation_energy_eV_per_atom": -0.096, "structure_is_from": "OQMD"}], "energy_above_that_mixture_meV_per_atom": 5}, "notes_on_the_results": {"notes": ["The relaxed crystal is itself among the listed phases, one from Alexandria.", "No lower state came from starting with parallel or opposed spins."]}, "run_times": {"relaxation_and_ground_state": ["The learned potential PET-OMat, first guess at the structure, which DFT may not use (10 atoms): 10 s on 4 vCPUs (AMD EPYC).", "Our DFT code, r²SCAN single point (10 atoms, 75 k-points, spin-polarised): 19 s on 4 vCPUs (AMD EPYC).", "Our DFT code, r²SCAN single point, 12 runs: from 8 s (10 atoms, 245 k-points, light settings) to 30 s (20 atoms, 126 k-points, spin-polarised, light settings) on 16 vCPUs, summing to 3.1 min.", "Our DFT code, r²SCAN relaxation, 2 runs (10 atoms, 5 steps): 17 s (280 k-points) and 30 s (630 k-points) on 16 vCPUs (AMD EPYC).", "Our DFT code, r²SCAN single point with band energies (10 atoms, 336 k-points, bands at 817 k-points): 23 s on 16 vCPUs (AMD EPYC).", "Our DFT code, r²SCAN single point with density of states (10 atoms, 140 k-points, 1,120-point k-mesh for the density of states): 12 s on 16 vCPUs (AMD EPYC).", "Our DFT code, r²SCAN+SOC single point with density of states (10 atoms, 140 k-points, 1,120-point k-mesh for the density of states): 58 s on 16 vCPUs (AMD EPYC).", "Together these used 88 vCPU-minutes."]}}